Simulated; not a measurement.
{"material": "amorphous Sc₀.₉Al₀.₁O₁.₅ on GaAs", "family": "amorphous insulators on silicon, germanium and other cubic channels", "design": {"channel": "GaAs", "host": "Sc", "guest": "Al", "share": 0.1, "nitrogen": 0}, "what": "one periodic stack of amorphous Sc₀.₉Al₀.₁O₁.₅ and GaAs(001), with two interfaces", "formula": "Al5Ga48Sc49As40O93", "method": "A stack is periodic, with two abrupt interfaces on GaAs(001), and has no native oxide, interlayer, hydrogen or fixed charge. Both of the channel's faces end in Ga. The insulator has just enough extra anions to take the electrons of the faces' cut bonds. The insulator was melted and quenched between the faces by the learned potential PET-MAD, with every mass set to 25 u, under restraints that keep the channel whole, its back bonds free of anions, the anions apart and the film unpolarised. Then r²SCAN relaxed it for up to about eight steps at one k-point, with the channel's inner planes held, and lined up the two sides by the potentials at their atoms. The insulator's edges are medians over 6 cells of the glass alone, which PET-MAD quenched and r²SCAN relaxed. They are from PBE0 with 1/ε∞ of exact exchange, in one snapshot of PET-MAD's zero-point and 300 K vibrations. The channel's edges are HSE06's at r²SCAN's lattice, with the valence edge raised as spin–orbit coupling raises r²SCAN's. The code is our DFT code, but for the channel's lattice and spin–orbit shift and the glass's ε∞, which are VASP's.", "check_against_measurements": {"summary": "This method failed its check, against internal photoemission from one group on 12 channels and photoemission from seven groups on silicon. Between channels, a change in the insulator's conduction edge over the channel's valence edge was 0.68 eV off (root mean square), where 0.5 was allowed and predicting no change gives 0.70. A change of insulator was 0.69 eV off for electrons, against 0.64, and 0.87 for holes, against 0.92. Without silica, both were about twice as far off as predicting no change. Against internal photoemission, the conduction edges of insulators other than silica lay 0.5 eV too low on silicon, on average, and 0.5 eV too high on germanium. Barriers for holes were 0.7 eV too high on average, and Al₂O₃'s and HfO₂'s on silicon 0.9 to 2.3 eV too high. Nine of the alloy channels weren't compared, SiGe among them. The channel's gap, which the barrier for electrons subtracts, is unchecked, as are the density, the permittivity and the bonds.", "properties": {}}, "caveats": ["The potential feels no long-range field, and it sets where the ions near the interface end up, and so the interface's dipole. Melting eight pairs again in r²SCAN moved their mean barriers by up to 0.7 eV, and the standard errors leave that out.", "A stack has a gap if r²SCAN gives it over 0.3 eV at its one k-point. The others are averaged in, and the mean is unsound if they are the majority.", "By our own rule, a cell is partly crystallised if its cations' strongest Bragg peak is over half a perfect crystal's. Glassy ones have 0.15 to 0.4 of it, and some lie between.", "The hybrid's gaps of these glasses can miss those of real films by about 2 eV either way. Silica's is 9.9 eV against a measured 8.9 (Afanas'ev and Stesmans, 2000)."], "this_stack": {"electron_barrier_ev": 2.161, "hole_barrier_ev": 2.567, "r2scan_gap_at_one_k_point_ev": 1.587}, "mean_of_all_stacks": {"electron_barrier_ev": 2.293, "hole_barrier_ev": 2.436, "percent_with_a_gap": 90.0}, "partly_crystallised": false, "strongest_bragg_peak_of_the_cations": 0.215, "mean_atom_of_the_channel_faces": {"bonds_to_insulator_anions": 1.938, "bonds_to_insulator_cations": 0.188, "bonds_along_the_face": 0.0, "share_with_under_four_bonds": 0.062}, "largest_force_left_ev_angstrom": 0.063, "quench_ps": 13.8, "structure_from_learned_potential": {"lattice_angstrom": [[11.336, 0.0, 0.0], [0.0, 11.336, 0.0], [0.0, 0.0, 31.479]], "sites_fractional": [["Ga", 0.9852, 0.987, 0.4489], ["Ga", 0.2725, 0.288, 0.4594], ["Ga", 0.9907, 0.4878, 0.4446], ["Ga", 0.28, 0.7764, 0.4575], ["Ga", 0.4769, 0.9941, 0.4524], ["Ga", 0.7979, 0.262, 0.4499], ["Ga", 0.5109, 0.4834, 0.4546], ["Ga", 0.7636, 0.7861, 0.4574], ["As", 0.1348, 0.3751, 0.4061], ["As", 0.3701, 0.1377, 0.4098], ["As", 0.1347, 0.8762, 0.4082], ["As", 0.3845, 0.6262, 0.4122], ["As", 0.6398, 0.3701, 0.4082], ["As", 0.8841, 0.1237, 0.4011], ["As", 0.6296, 0.8904, 0.4077], ["As", 0.8723, 0.6388, 0.4089], ["Ga", 0.0085, 0.2525, 0.3593], ["Ga", 0.2507, 0.0061, 0.3615], ["Ga", 0.0036, 0.7526, 0.3617], ["Ga", 0.2581, 0.5061, 0.3622], ["Ga", 0.5037, 0.2513, 0.3621], ["Ga", 0.7499, 0.0036, 0.3592], ["Ga", 0.5053, 0.7541, 0.3637], ["Ga", 0.7523, 0.5067, 0.3618], ["As", 0.125, 0.125, 0.3151], ["As", 0.375, 0.375, 0.3151], ["As", 0.125, 0.625, 0.3151], ["As", 0.375, 0.875, 0.3151], ["As", 0.625, 0.125, 0.3151], ["As", 0.875, 0.375, 0.3151], ["As", 0.625, 0.625, 0.3151], ["As", 0.875, 0.875, 0.3151], ["Ga", 0.0, 0.0, 0.2701], ["Ga", 0.25, 0.25, 0.2701], ["Ga", 0.0, 0.5, 0.2701], ["Ga", 0.25, 0.75, 0.2701], ["Ga", 0.5, 0.0, 0.2701], ["Ga", 0.75, 0.25, 0.2701], ["Ga", 0.5, 0.5, 0.2701], ["Ga", 0.75, 0.75, 0.2701], ["As", 0.125, 0.375, 0.2251], ["As", 0.375, 0.125, 0.2251], ["As", 0.125, 0.875, 0.2251], ["As", 0.375, 0.625, 0.2251], ["As", 0.625, 0.375, 0.2251], ["As", 0.875, 0.125, 0.2251], ["As", 0.625, 0.875, 0.2251], ["As", 0.875, 0.625, 0.2251], ["Ga", 0.0, 0.25, 0.1801], ["Ga", 0.25, 0.0, 0.1801], ["Ga", 0.0, 0.75, 0.1801], ["Ga", 0.25, 0.5, 0.1801], ["Ga", 0.5, 0.25, 0.1801], ["Ga", 0.75, 0.0, 0.1801], ["Ga", 0.5, 0.75, 0.1801], ["Ga", 0.75, 0.5, 0.1801], ["As", 0.125, 0.125, 0.135], ["As", 0.375, 0.375, 0.135], ["As", 0.125, 0.625, 0.135], ["As", 0.375, 0.875, 0.135], ["As", 0.625, 0.125, 0.135], ["As", 0.875, 0.375, 0.135], ["As", 0.625, 0.625, 0.135], ["As", 0.875, 0.875, 0.135], ["Ga", 0.9996, 0.0028, 0.0876], ["Ga", 0.2526, 0.2436, 0.0881], ["Ga", 0.9985, 0.5011, 0.0905], ["Ga", 0.2418, 0.757, 0.0931], ["Ga", 0.4995, 0.0041, 0.0872], ["Ga", 0.7502, 0.2487, 0.0893], ["Ga", 0.5092, 0.4911, 0.0914], ["Ga", 0.7497, 0.7525, 0.0894], ["As", 0.1288, 0.3785, 0.0462], ["As", 0.3707, 0.119, 0.0371], ["As", 0.1152, 0.8628, 0.0435], ["As", 0.3838, 0.635, 0.055], ["As", 0.6173, 0.3601, 0.0441], ["As", 0.8819, 0.1391, 0.0407], ["As", 0.6424, 0.8889, 0.0408], ["As", 0.8657, 0.6192, 0.0452], ["Ga", 0.9778, 0.3018, 0.9974], ["Ga", 0.2558, 0.9636, 0.9977], ["Ga", 0.0073, 0.7092, 0.9985], ["Ga", 0.2508, 0.5255, 0.0124], ["Ga", 0.5156, 0.227, 0.9897], ["Ga", 0.7463, 0.0419, 0.9914], ["Ga", 0.4767, 0.7849, 0.0138], ["Ga", 0.7423, 0.4883, 0.0017], ["Sc", 0.8065, 0.5196, 0.7824], ["Sc", 0.179, 0.9794, 0.7425], ["O", 0.9208, 0.1478, 0.6499], ["Sc", 0.2013, 0.5867, 0.9257], ["O", 0.8141, 0.4, 0.6683], ["O", 0.4916, 0.0428, 0.5093], ["O", 0.577, 0.775, 0.7621], ["O", 0.7126, 0.9717, 0.6428], ["Sc", 0.1985, 0.486, 0.6015], ["O", 0.2294, 0.0423, 0.5615], ["Sc", 0.6764, 0.643, 0.8674], ["Sc", 0.3769, 0.3107, 0.8844], ["Sc", 0.6719, 0.3112, 0.5386], ["O", 0.8193, 0.2517, 0.8954], ["O", 0.7871, 0.1465, 0.72], ["O", 0.0404, 0.2604, 0.7139], ["O", 0.522, 0.268, 0.7486], ["O", 0.8714, 0.897, 0.4808], ["O", 0.6099, 0.5688, 0.8155], ["O", 0.9969, 0.2985, 0.5645], ["Sc", 0.4632, 0.2636, 0.6334], ["Sc", 0.9697, 0.69, 0.6156], ["Sc", 0.4129, 0.6932, 0.5968], ["Sc", 0.3915, 0.8108, 0.9101], ["O", 0.5769, 0.4818, 0.5135], ["O", 0.0457, 0.2853, 0.9447], ["O", 0.5222, 0.4092, 0.6685], ["O", 0.2694, 0.3913, 0.7146], ["Sc", 0.841, 0.2389, 0.83], ["Sc", 0.498, 0.4944, 0.9365], ["O", 0.1365, 0.802, 0.7253], ["Sc", 0.265, 0.7733, 0.6783], ["Sc", 0.088, 0.1533, 0.5422], ["O", 0.0684, 0.5286, 0.4938], ["O", 0.353, 0.5296, 0.5652], ["O", 0.7467, 0.1901, 0.4991], ["Sc", 0.0344, 0.6862, 0.5218], ["Sc", 0.1314, 0.1521, 0.9194], ["Sc", 0.0434, 0.3083, 0.7759], ["Sc", 0.9672, 0.9926, 0.8224], ["O", 0.382, 0.9274, 0.8654], ["O", 0.8874, 0.3828, 0.4739], ["O", 0.2806, 0.4775, 0.8765], ["O", 0.9623, 0.0465, 0.5742], ["O", 0.1539, 0.9999, 0.953], ["O", 0.6475, 0.8084, 0.8438], ["O", 0.379, 0.8587, 0.9746], ["Sc", 0.837, 0.0376, 0.5277], ["Sc", 0.6302, 0.0613, 0.5963], ["Sc", 0.8724, 0.2794, 0.6112], ["Sc", 0.5253, 0.8248, 0.699], ["Sc", 0.9526, 0.67, 0.8772], ["Sc", 0.4911, 0.8523, 0.8158], ["O", 0.9478, 0.4497, 0.7551], ["O", 0.8976, 0.8874, 0.7767], ["O", 0.4515, 0.0047, 0.7899], ["O", 0.2632, 0.1743, 0.8814], ["Al", 0.7644, 0.8245, 0.6389], ["O", 0.8098, 0.0606, 0.8469], ["O", 0.0019, 0.073, 0.8895], ["Sc", 0.1185, 0.4741, 0.8435], ["Sc", 0.3775, 0.1334, 0.5425], ["O", 0.4881, 0.2981, 0.5606], ["O", 0.3263, 0.9439, 0.7069], ["O", 0.7794, 0.4269, 0.5653], ["O", 0.9998, 0.0895, 0.494], ["O", 0.2684, 0.6134, 0.641], ["O", 0.1906, 0.3646, 0.8013], ["O", 0.0391, 0.7996, 0.5721], ["O", 0.4543, 0.3115, 0.9446], ["O", 0.9161, 0.8472, 0.656], ["Sc", 0.3337, 0.3213, 0.7676], ["O", 0.5767, 0.9927, 0.7117], ["Sc", 0.5613, 0.3621, 0.8102], ["O", 0.8251, 0.6808, 0.7418], ["O", 0.9663, 0.7524, 0.9441], ["O", 0.1817, 0.7773, 0.5039], ["O", 0.9678, 0.3725, 0.8409], ["O", 0.9707, 0.1579, 0.7946], ["Sc", 0.9418, 0.4504, 0.534], ["O", 0.05, 0.5637, 0.5771], ["O", 0.0205, 0.0061, 0.7119], ["O", 0.6859, 0.9515, 0.5524], ["Sc", 0.7715, 0.6006, 0.686], ["O", 0.3118, 0.3637, 0.6301], ["O", 0.4217, 0.8168, 0.647], ["O", 0.662, 0.7367, 0.499], ["O", 0.8687, 0.623, 0.5238], ["O", 0.4498, 0.091, 0.6015], ["O", 0.1897, 0.8785, 0.6322], ["O", 0.6273, 0.5523, 0.9691], ["O", 0.5701, 0.7073, 0.5732], ["Sc", 0.1911, 0.7903, 0.8377], ["O", 0.4913, 0.6596, 0.8977], ["O", 0.8633, 0.4045, 0.9753], ["Sc", 0.3143, 0.0173, 0.6417], ["Sc", 0.7565, 0.7888, 0.7894], ["Sc", 0.3261, 0.0783, 0.8262], ["Al", 0.4353, 0.4309, 0.5348], ["Sc", 0.4417, 0.0945, 0.7331], ["O", 0.1671, 0.9546, 0.8077], ["O", 0.6728, 0.5056, 0.7319], ["O", 0.2336, 0.7458, 0.901], ["O", 0.6197, 0.1921, 0.6595], ["O", 0.3355, 0.5237, 0.9619], ["O", 0.1631, 0.1107, 0.6436], ["O", 0.3731, 0.8232, 0.5602], ["O", 0.4267, 0.2451, 0.828], ["Sc", 0.531, 0.6009, 0.7561], ["Sc", 0.4157, 0.5677, 0.8441], ["O", 0.5152, 0.4294, 0.8733], ["O", 0.7363, 0.1933, 0.5817], ["O", 0.4178, 0.6514, 0.7098], ["O", 0.6234, 0.1221, 0.9704], ["O", 0.8125, 0.5581, 0.8979], ["Sc", 0.9773, 0.4362, 0.6899], ["Sc", 0.3674, 0.4938, 0.6787], ["O", 0.0093, 0.8462, 0.8667], ["O", 0.0479, 0.525, 0.9028], ["O", 0.8407, 0.0037, 0.9438], ["O", 0.6744, 0.7503, 0.6767], ["O", 0.3606, 0.7232, 0.8192], ["O", 0.387, 0.3948, 0.4815], ["Sc", 0.5397, 0.8439, 0.5288], ["Al", 0.9382, 0.1404, 0.706], ["Sc", 0.65, 0.3313, 0.7029], ["O", 0.2413, 0.2273, 0.5125], ["O", 0.2762, 0.1422, 0.7637], ["Sc", 0.203, 0.8693, 0.5612], ["O", 0.4268, 0.4728, 0.787], ["Al", 0.8448, 0.0999, 0.8994], ["O", 0.7348, 0.3539, 0.8022], ["Sc", 0.1974, 0.2692, 0.6702], ["Sc", 0.006, 0.9136, 0.9257], ["Sc", 0.0229, 0.0007, 0.6327], ["O", 0.4184, 0.851, 0.4735], ["Sc", 0.7078, 0.6167, 0.5473], ["O", 0.9516, 0.6113, 0.675], ["Al", 0.689, 0.0723, 0.6865], ["Sc", 0.9046, 0.4073, 0.9096], ["O", 0.0868, 0.3941, 0.6435], ["O", 0.094, 0.6445, 0.8326], ["Sc", 0.963, 0.8129, 0.7201], ["O", 0.7949, 0.6949, 0.608], ["O", 0.3681, 0.1693, 0.6769], ["O", 0.8292, 0.6607, 0.8268], ["O", 0.1359, 0.6168, 0.9857]]}, "structure_after_r2scan": {"lattice_angstrom": [[11.336, 0.0, 0.0], [0.0, 11.336, 0.0], [0.0, 0.0, 31.479]], "sites_fractional": [["Ga", 0.9739, 0.9853, 0.4468], ["Ga", 0.2609, 0.2851, 0.4576], ["Ga", 0.9852, 0.4808, 0.4433], ["Ga", 0.274, 0.7721, 0.4547], ["Ga", 0.471, 0.9915, 0.4506], ["Ga", 0.7881, 0.258, 0.4467], ["Ga", 0.5015, 0.4783, 0.4527], ["Ga", 0.7576, 0.7804, 0.4549], ["As", 0.1294, 0.3727, 0.4037], ["As", 0.3651, 0.1359, 0.4085], ["As", 0.1293, 0.8769, 0.4077], ["As", 0.3802, 0.6227, 0.4105], ["As", 0.6334, 0.3693, 0.4063], ["As", 0.8787, 0.1219, 0.3984], ["As", 0.6239, 0.8879, 0.4064], ["As", 0.871, 0.636, 0.4082], ["Ga", 0.0053, 0.2501, 0.3583], ["Ga", 0.2484, 0.0045, 0.3613], ["Ga", 0.0021, 0.7512, 0.3616], ["Ga", 0.2553, 0.5038, 0.3614], ["Ga", 0.5002, 0.2487, 0.3616], ["Ga", 0.746, 0.9997, 0.3583], ["Ga", 0.5022, 0.7515, 0.3631], ["Ga", 0.7508, 0.5052, 0.3616], ["As", 0.125, 0.125, 0.3151], ["As", 0.375, 0.375, 0.3151], ["As", 0.125, 0.625, 0.3151], ["As", 0.375, 0.875, 0.3151], ["As", 0.625, 0.125, 0.3151], ["As", 0.875, 0.375, 0.3151], ["As", 0.625, 0.625, 0.3151], ["As", 0.875, 0.875, 0.3151], ["Ga", 0.0, 0.0, 0.2701], ["Ga", 0.25, 0.25, 0.2701], ["Ga", 0.0, 0.5, 0.2701], ["Ga", 0.25, 0.75, 0.2701], ["Ga", 0.5, 0.0, 0.2701], ["Ga", 0.75, 0.25, 0.2701], ["Ga", 0.5, 0.5, 0.2701], ["Ga", 0.75, 0.75, 0.2701], ["As", 0.125, 0.375, 0.2251], ["As", 0.375, 0.125, 0.2251], ["As", 0.125, 0.875, 0.2251], ["As", 0.375, 0.625, 0.2251], ["As", 0.625, 0.375, 0.2251], ["As", 0.875, 0.125, 0.2251], ["As", 0.625, 0.875, 0.2251], ["As", 0.875, 0.625, 0.2251], ["Ga", 0.0, 0.25, 0.1801], ["Ga", 0.25, 0.0, 0.1801], ["Ga", 0.0, 0.75, 0.1801], ["Ga", 0.25, 0.5, 0.1801], ["Ga", 0.5, 0.25, 0.1801], ["Ga", 0.75, 0.0, 0.1801], ["Ga", 0.5, 0.75, 0.1801], ["Ga", 0.75, 0.5, 0.1801], ["As", 0.125, 0.125, 0.135], ["As", 0.375, 0.375, 0.135], ["As", 0.125, 0.625, 0.135], ["As", 0.375, 0.875, 0.135], ["As", 0.625, 0.125, 0.135], ["As", 0.875, 0.375, 0.135], ["As", 0.625, 0.625, 0.135], ["As", 0.875, 0.875, 0.135], ["Ga", 0.0012, 0.0, 0.0876], ["Ga", 0.2538, 0.2417, 0.0882], ["Ga", 0.9989, 0.5001, 0.0906], ["Ga", 0.2445, 0.7538, 0.0926], ["Ga", 0.4992, 0.0026, 0.0874], ["Ga", 0.7511, 0.2471, 0.0894], ["Ga", 0.5095, 0.4898, 0.0914], ["Ga", 0.7509, 0.7509, 0.0895], ["As", 0.129, 0.3756, 0.0466], ["As", 0.3691, 0.1129, 0.0365], ["As", 0.1137, 0.8555, 0.043], ["As", 0.3844, 0.6308, 0.0532], ["As", 0.6135, 0.3542, 0.0441], ["As", 0.8829, 0.1355, 0.0411], ["As", 0.6418, 0.8865, 0.0408], ["As", 0.8635, 0.6153, 0.0449], ["Ga", 0.9787, 0.2968, 0.9982], ["Ga", 0.2558, 0.9536, 0.9973], ["Ga", 0.0066, 0.7006, 0.9975], ["Ga", 0.2502, 0.5204, 0.0113], ["Ga", 0.5149, 0.2174, 0.9892], ["Ga", 0.7456, 0.0362, 0.9925], ["Ga", 0.4777, 0.7816, 0.0128], ["Ga", 0.7376, 0.4832, 0.0024], ["Sc", 0.8019, 0.4884, 0.7901], ["Sc", 0.1703, 0.9712, 0.741], ["O", 0.9088, 0.1263, 0.6456], ["Sc", 0.1943, 0.5672, 0.9242], ["O", 0.7994, 0.3607, 0.663], ["O", 0.4776, 0.0446, 0.5062], ["O", 0.5741, 0.7607, 0.7604], ["O", 0.6985, 0.9582, 0.6389], ["Sc", 0.1893, 0.4773, 0.6008], ["O", 0.2151, 0.031, 0.5556], ["Sc", 0.6668, 0.6352, 0.8675], ["Sc", 0.3673, 0.2954, 0.884], ["Sc", 0.6558, 0.3028, 0.5347], ["O", 0.8251, 0.2455, 0.896], ["O", 0.7755, 0.1283, 0.7164], ["O", 0.0251, 0.2474, 0.7104], ["O", 0.5094, 0.2524, 0.7468], ["O", 0.8566, 0.8987, 0.4768], ["O", 0.604, 0.5533, 0.8164], ["O", 0.9772, 0.2831, 0.5622], ["Sc", 0.4515, 0.2535, 0.6311], ["Sc", 0.954, 0.6782, 0.6112], ["Sc", 0.4048, 0.6823, 0.5948], ["Sc", 0.3869, 0.7946, 0.9094], ["O", 0.5639, 0.4729, 0.5103], ["O", 0.0457, 0.2787, 0.9454], ["O", 0.5137, 0.396, 0.6665], ["O", 0.2614, 0.3776, 0.7126], ["Sc", 0.832, 0.2257, 0.831], ["Sc", 0.4945, 0.4778, 0.9356], ["O", 0.1249, 0.7955, 0.7227], ["Sc", 0.2521, 0.7664, 0.6757], ["Sc", 0.0741, 0.1436, 0.5393], ["O", 0.0667, 0.5082, 0.4926], ["O", 0.3399, 0.5216, 0.5631], ["O", 0.7311, 0.1852, 0.4944], ["Sc", 0.0343, 0.6661, 0.5201], ["Sc", 0.1294, 0.1415, 0.9216], ["Sc", 0.0199, 0.3042, 0.7716], ["Sc", 0.9659, 0.9854, 0.8244], ["O", 0.3635, 0.9042, 0.8623], ["O", 0.8802, 0.3758, 0.4701], ["O", 0.269, 0.4594, 0.8738], ["O", 0.9501, 0.0309, 0.5699], ["O", 0.1536, 0.9865, 0.9523], ["O", 0.6368, 0.798, 0.8428], ["O", 0.3792, 0.8517, 0.9729], ["Sc", 0.8194, 0.0346, 0.5248], ["Sc", 0.6125, 0.0481, 0.5929], ["Sc", 0.8527, 0.2581, 0.6082], ["Sc", 0.5196, 0.8053, 0.6964], ["Sc", 0.9476, 0.6624, 0.8759], ["Sc", 0.4827, 0.8373, 0.8129], ["O", 0.919, 0.4403, 0.7466], ["O", 0.8915, 0.8864, 0.7791], ["O", 0.4395, 0.9906, 0.7881], ["O", 0.2549, 0.1581, 0.8808], ["Al", 0.7556, 0.8141, 0.6346], ["O", 0.8067, 0.0513, 0.8497], ["O", 0.0009, 0.0637, 0.8908], ["Sc", 0.1063, 0.4663, 0.8403], ["Sc", 0.3618, 0.1277, 0.5398], ["O", 0.4736, 0.2912, 0.5579], ["O", 0.3122, 0.9356, 0.7042], ["O", 0.7646, 0.419, 0.5604], ["O", 0.9824, 0.0914, 0.4907], ["O", 0.2591, 0.6035, 0.6403], ["O", 0.1691, 0.3563, 0.7968], ["O", 0.0371, 0.7834, 0.5696], ["O", 0.4495, 0.2971, 0.9437], ["O", 0.9066, 0.8347, 0.6533], ["Sc", 0.3172, 0.3088, 0.7666], ["O", 0.5629, 0.9778, 0.7083], ["Sc", 0.5454, 0.3405, 0.808], ["O", 0.8237, 0.6947, 0.739], ["O", 0.9644, 0.7403, 0.9426], ["O", 0.1756, 0.7648, 0.5006], ["O", 0.9384, 0.3869, 0.8294], ["O", 0.9652, 0.1532, 0.7969], ["Sc", 0.9311, 0.4359, 0.5317], ["O", 0.0392, 0.5488, 0.5747], ["O", 0.0105, 0.9983, 0.7107], ["O", 0.668, 0.9427, 0.5476], ["Sc", 0.7635, 0.5974, 0.693], ["O", 0.3028, 0.3548, 0.6284], ["O", 0.4121, 0.8046, 0.6455], ["O", 0.6546, 0.7258, 0.4949], ["O", 0.8659, 0.611, 0.5182], ["O", 0.434, 0.0821, 0.5987], ["O", 0.1813, 0.8696, 0.6293], ["O", 0.6272, 0.5385, 0.9657], ["O", 0.5582, 0.6915, 0.5685], ["Sc", 0.1922, 0.7813, 0.8375], ["O", 0.486, 0.6435, 0.8961], ["O", 0.8617, 0.399, 0.9771], ["Sc", 0.3042, 0.0084, 0.6402], ["Sc", 0.7533, 0.7808, 0.7899], ["Sc", 0.3129, 0.0627, 0.8247], ["Al", 0.4224, 0.4243, 0.5324], ["Sc", 0.4321, 0.0834, 0.7312], ["O", 0.1611, 0.9445, 0.8067], ["O", 0.6657, 0.4914, 0.7331], ["O", 0.2328, 0.7241, 0.8995], ["O", 0.6071, 0.1773, 0.6563], ["O", 0.3313, 0.5095, 0.9599], ["O", 0.1525, 0.1016, 0.6387], ["O", 0.3658, 0.8126, 0.5579], ["O", 0.4102, 0.2303, 0.8262], ["Sc", 0.5242, 0.5866, 0.7571], ["Sc", 0.4075, 0.5513, 0.8436], ["O", 0.5032, 0.4111, 0.8717], ["O", 0.7209, 0.1766, 0.5758], ["O", 0.4186, 0.6362, 0.7082], ["O", 0.6291, 0.1209, 0.9689], ["O", 0.8056, 0.5518, 0.8977], ["Sc", 0.9568, 0.4169, 0.6833], ["Sc", 0.3597, 0.4824, 0.6776], ["O", 0.0084, 0.8377, 0.8669], ["O", 0.0384, 0.5101, 0.8997], ["O", 0.8413, 0.995, 0.9455], ["O", 0.6664, 0.7335, 0.6709], ["O", 0.3569, 0.7044, 0.8154], ["O", 0.3751, 0.3914, 0.4783], ["Sc", 0.5306, 0.8292, 0.5255], ["Al", 0.9247, 0.1274, 0.7012], ["Sc", 0.6423, 0.3177, 0.6997], ["O", 0.2268, 0.2236, 0.51], ["O", 0.266, 0.1296, 0.7617], ["Sc", 0.1961, 0.8582, 0.5577], ["O", 0.4173, 0.457, 0.7861], ["Al", 0.8454, 0.0925, 0.9017], ["O", 0.7189, 0.3293, 0.8017], ["Sc", 0.1868, 0.2578, 0.6679], ["Sc", 0.0038, 0.9034, 0.9265], ["Sc", 0.0139, 0.9859, 0.6274], ["O", 0.4126, 0.8463, 0.4702], ["Sc", 0.7047, 0.6097, 0.5435], ["O", 0.924, 0.5859, 0.6665], ["Al", 0.6751, 0.057, 0.6831], ["Sc", 0.894, 0.405, 0.9133], ["O", 0.0788, 0.3803, 0.6405], ["O", 0.0903, 0.6368, 0.8313], ["Sc", 0.9522, 0.8206, 0.72], ["O", 0.7868, 0.7052, 0.5961], ["O", 0.3566, 0.1585, 0.6748], ["O", 0.8229, 0.6503, 0.8261], ["O", 0.1316, 0.6047, 0.9837]]}, "definitions": "The barrier for holes is the channel's valence edge less the insulator's, and that for electrons is the insulator's conduction edge less the channel's. By our own rule, the glass's valence edge passes over one filled level for every 20 anions, which in oxides usually puts it 0.2 to 0.7 eV under the highest, and with nitrogen can put it further. Its conduction edge passes over up to as many empty levels that are spread over fewer than ten atoms.", "run_times": ["r²SCAN and HSE06 on the channel's crystal in our DFT code (8 atoms): 46 s on 16 vCPUs (Intel Xeon).", "melt, quench and vibrations of the glass with PET-MAD, 6 runs (105 atoms): 1,690 to 1,758 s each on 4 vCPUs (AMD EPYC).", "r²SCAN relaxation of the glass in our DFT code, 6 runs (105 atoms): 90 to 302 s each on 16 vCPUs (AMD EPYC, Intel Xeon).", "levels of the glass in our DFT code, once with HSE06 and twice with dielectric-dependent PBE0, 6 runs (105 atoms): 228 to 776 s each on 16 vCPUs (AMD EPYC, Intel Xeon).", "melt and quench of the insulator on the channel with PET-MAD, 10 runs (235 atoms): 627 to 3,655 s each on 16 vCPUs (AMD EPYC, Intel Xeon).", "r²SCAN relaxation of the stack in our DFT code, 10 runs (235 atoms): 264 to 605 s each on 16 vCPUs (Intel Xeon)."]}